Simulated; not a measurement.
{"formula": "Y3ScSi2C", "space_group": "Immm", "property": "relaxed structure and formation energy", "method": {"name": "r²SCAN", "program": "dft", "known_error": "On alloys and other crystals with few anions or none in our tests, it missed measured formation enthalpies by 0.05 eV per atom and volumes by 1.5% on average. Its competing phases and elements may have used any of our builds. Put on one zero, their energies agreed within 0.13 meV per atom in nine of ten, but about one magnetic run in fifty ended in another state."}, "notes": ["A learned potential took the relaxation's first steps, and DFT finished it. No distortion of lower symmetry was looked for, except any that an order of spins or orbitals brings, so the crystal may be unstable against one.", "The hull is built from a list of measured and predicted phases of these elements, in the same method. Most of those were relaxed by a learned potential and then loosely by DFT, which in a few left the potential's cell as it was.", "In our tests the cohesive energies of 22 transition metals missed by 0.4 eV per atom on average, and a compound carries its elements' errors in proportion.", "The states at the Fermi level are averaged over about 0.1 eV.", "A label such as Y1 counts that element's sites, in the structure's order.", "Our list of phases has no other structure of this formula, so none was compared."], "values": {"formation_energy_eV_per_atom": -0.761, "energy_above_hull_meV_per_atom": 44, "cohesive_energy_eV_per_atom": 5.52, "band_gap_eV": 0.0, "states_at_fermi_level_per_eV_per_atom": 0.07, "unenhanced_sommerfeld_coefficient_mJ_per_K2_per_mol_of_atoms": 0.17, "density_g_per_cm3": 4.08, "volume_Å3_per_atom": 22.09, "magnetic_order": "none", "dimensions_of_bonding": 3, "is_polar": false, "nearest_neighbours_Å": {"Sc–C": 2.21, "Y–C": 2.31, "Y–Si": 2.98}, "neighbours": {"Y1": "2 C at 2.31 Å (180° apart), 4 Si at 3.02 Å, 4 Sc at 3.20 Å and 4 Y at 3.42 Å", "Y2": "1 C at 2.52 Å, 5 Si (1 at 2.98 and 4 at 3.24 Å), 2 Sc at 3.36 Å and 2 Y at 3.42 Å", "Sc": "2 C at 2.21 Å (180° apart), 4 Si at 3.09 Å and 8 Y (4 at 3.20 and 4 at 3.36 Å)", "Si": "7 Y (1 at 2.98, 2 at 3.02 and 4 at 3.24 Å) and 2 Sc at 3.09 Å", "C": "2 Sc at 2.21 Å and 4 Y (2 at 2.31 and 2 at 2.52 Å) [CSc₂Y₄ octahedron]"}, "lowest_mixture_of_other_formulas": [{"formula": "Y2Sc2Si2C", "space_group": "I4/mmm", "share_of_atoms": 0.5, "formation_energy_eV_per_atom": -0.884, "structure_is_from": "Alexandria"}, {"formula": "Y15Si9C", "space_group": "P6_3mc", "share_of_atoms": 0.397, "formation_energy_eV_per_atom": -0.794, "structure_is_by_analogy": true}, {"formula": "Y3C4", "space_group": "P4/mnc", "share_of_atoms": 0.089, "formation_energy_eV_per_atom": -0.475, "structure_is_from": "the Materials Project"}, {"formula": "Y2C", "space_group": "R-3m", "share_of_atoms": 0.014, "formation_energy_eV_per_atom": -0.418, "structure_is_from": "the Materials Project"}], "energy_above_that_mixture_meV_per_atom": 44}, "structure": {"cell": {"a": 4.426, "b": 4.627, "c": 15.106}, "sites": [["Y", "2a", 0, 0, 0], ["Y", "4j", 0.5, 0, 0.333], ["Sc", "2c", 0.5, 0.5, 0], ["Si", "4j", 0.5, 0, 0.1358], ["C", "2d", 0.5, 0, 0.5]], "relaxed_in": "r²SCAN", "before_relaxation": {"source": "a calculated one from the Alexandria database", "space_group": "Immm", "cell": {"a": 4.429, "b": 4.634, "c": 15.109}, "sites": [["Y", "2a", 0, 0, 0], ["Y", "4j", 0.5, 0, 0.3326], ["Sc", "2c", 0.5, 0.5, 0], ["Si", "4j", 0.5, 0, 0.1354], ["C", "2d", 0.5, 0, 0.5]]}}, "notes_on_the_results": {"notes": ["The formation energy is relative to hcp Y (ferromagnetic in r²SCAN, unlike the real metal; the moments lower that metal by about 40 meV per Y atom), hcp Sc (ferromagnetic in r²SCAN, unlike the real metal; the moments lower that metal by about 40 meV per Sc atom), diamond Si and graphite.", "No lower state came from starting with parallel spins.", "It has no gap, as the valence and conduction bands overlap, by at least 0.33 eV."]}, "run_times": {"relaxation_and_ground_state": ["The learned potential PET-MAD, first guess at the structure, which DFT may not use (7 atoms): 13 s on 4 vCPUs (AMD EPYC).", "r²SCAN single point, 5 runs (7 atoms): from 10 s (64 k-points, spin-polarised) to 19 s (576 k-points) on 4 vCPUs (AMD EPYC), summing to 73 s.", "r²SCAN relaxation (7 atoms, 243 k-points, 5 steps): 7 s on 16 vCPUs (AMD EPYC).", "r²SCAN single point with band energies, 2 runs (7 atoms, 288 k-points): 6 s (bands at 249 k-points) and 11 s (bands at 961 k-points) on 16 vCPUs (AMD EPYC).", "r²SCAN single point with band energies, 2 runs (7 atoms, 288 k-points): 11 s (bands at 32 k-points) and 11 s (bands at 30 k-points) on 4 vCPUs (AMD EPYC).", "Together these used 14 vCPU-minutes."]}}